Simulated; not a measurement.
{"property": "XPS core-level shifts at a defect", "host": "4H-SiC", "formula": "SiC", "space_group": "P6_3mc", "defect": "B on a site of Si next to an interstitial C", "symbol": "B_Si–C_i(+1)", "charge": 1, "series": ["Core-level shifts of B in 4H-SiC", "Core-level shifts of the host's atoms around a guest on a site of Si next to an interstitial C in 4H-SiC"], "method": "Every value is calculated by DFT, and not measured, in the plane-wave PAW program VASP 6.6.1. The cell has 160 sites, on a lattice from r²SCAN in our DFT code, with one mean-value k-point, a cutoff of 410 eV and the PAW files B_GW, C and Si_GW. The start is the lowest state of this charge in an earlier search of many sites, shapes and spins, in r²SCAN and HSE06. Its relaxation is in the meta-GGA r²SCAN, as a closed shell. That state's bonds, charges and core levels are used to choose at most three atoms, within 5.5 Å of the defect. On that structure, r²SCAN, the screened hybrid HSE06 and the GGA PBEsol give each one's binding energy as the difference of two total energies (ΔSCF), without and with a whole core hole. Its electron leaves the cell, the valence electrons relax, and the atoms and the other core electrons are held. The hole has no spin, and there is no spin–orbit coupling. Such an energy holds a constant of the PAW file, so only its shift is given, from a reference in the same supercell. Our own code aligns each cell with the perfect one by its far atoms' core levels, and takes out the potential of a charged defect's images, as Kumagai and Oba's point charges (Phys. Rev. B 89, 195205) in the crystal's calculated static permittivity. Bader charges are from critic2, with the smooth valence density summed in the whole density's basins, so they can differ from all-electron ones. The warm-ups start from neutral atoms' density, which in a charged cell draws a harmless warning from VASP's mixer (BRMIX).", "definitions": "A positive shift is to a higher binding energy. It's that between two peaks of one sample, with one Fermi level, in the limit of few defects. A defect that moves the Fermi level also moves all the peaks together, which isn't counted. A charged defect's own potential is counted, with no screening by free carriers or by a nearby defect of the other sign. The initial-state part is from the Kohn–Sham core level in the ground state, and the screening part is the rest, which is negative where the electrons screen the hole better than at the reference. The final state is the one that an SCF with a closed shell reached, and there are no satellites, widths or intensities. Few atoms lie beside a dilute defect, so a shift doesn't show that its peak could be seen. A small v is a vacancy.", "lab_check": "This method missed its lab check, whose mark was a mean miss of 25%. On 36 shifts of a host's atom with one or two known bonds changed, r²SCAN's mean miss was 0.63 eV, or 56% of the measured shifts' mean size (59% in HSE06 and 52% in PBEsol). Of the 34 that were measured at 0.3 eV or more, it gave 33 the right sign and 1 almost no shift, but it gave the smaller shift of Si–H in silicon the wrong sign. All are lines of O, C, Si, Ge or As, so no metal's line was checked, and none was measured at a lone defect in a bulk crystal. They are of the same bond at a surface, at an interface or in a film, where its strain, screening and charge differ. Our shift was too large in 13 of the 14 where our defect was charged (mostly O–H), and too small in 15 of the 22 where it was neutral. On 6 shifts between two forms of a guest, mostly in heavily doped or implanted samples, r²SCAN's mean miss was 2.55 eV (89%), with every sign right. Most of that miss is from two shifts in SiO₂ between forms of opposite charge, which it made about 2.5 times too large.", "known_error": "In our tests in r²SCAN, a cell about twice as large moved 35 shifts at 16 charged defects by a mean 0.02 eV (1.5% of their mean size) and at most 0.08, and 12 shifts at 6 neutral ones by a mean 0.04 eV (6%) and at most 0.15, at a deep defect in silicon. A cutoff of 600 eV with harder PAW files for the light elements moved 20 shifts by a mean 0.01 eV (0.7%). Like atoms' core levels in the perfect cells differ by up to 0.04 eV, and mostly by under 0.01, so a shift of under 0.1 eV means little. Searching 61 defects again, with three times the random moves, found a lower state at 7 of their 183 stable charges (4%).", "notes": ["In our test on one pair of gas molecules, the frozen core of this PAW file for B made the B 1s shift 7% larger than all-electron ΔSCF's in PySCF.", "In our tests on a few gas molecules, the frozen core of this PAW file for Si made Si 2p shifts about 10% larger than all-electron ΔSCF's in PySCF with bonds to F or Cl, and about 20% with bonds to O."], "lines": [{"line": "B 1s", "atom": "B1", "which": "the defect's own B", "neighbours_in_r²SCAN": "3 C at 1.46 to 1.57 Å", "Bader_charge_in_r²SCAN_e": 1.87, "against": "the line of B_Si(-1) in the same crystal", "shift_eV": {"r²SCAN": 0.75, "HSE06": 0.79, "PBEsol": 0.57}, "agreement_between_methods": "The three methods agree on the sign. They span 0.22 eV, or 31% of their mean size.", "parts_in_r²SCAN_eV": {"initial_state": 0.45, "screening": 0.3}, "alignment_and_images_included_in_r²SCAN_eV": 0.73, "reference_sites_in_r²SCAN": [{"neighbours": "4 C at 1.77 to 1.78 Å", "Bader_charge_e": 1.7}]}, {"line": "C 1s", "atom": "C2", "which": "part of the defect itself, on no site of C's own or sharing one", "neighbours_in_r²SCAN": "1 B at 1.46 Å and 2 C at 1.47 to 1.48 Å", "Bader_charge_in_r²SCAN_e": -0.71, "against": "the mean line of C's sites in the perfect crystal", "no_value": {"r²SCAN": "With the core hole, the far atoms feel about half of the usual charge or less, by a rough test of ours. So unless a filled defect level is only polarised, the valence band may have given the defect much of an electron, leaving a hole spread over the cell, whose energy this cell can't give."}}, {"line": "Si 2p", "atom": "Si17", "which": "of the Si at and around the defect, the one with the largest initial-state shift, which is on or near a site of its own, 3.1 Å from the nearest part of the defect", "neighbours_in_r²SCAN": "4 C at 1.88 to 2.03 Å", "Bader_charge_in_r²SCAN_e": 2.64, "against": "the line of Si on the same kind of site in the perfect crystal", "shift_eV": {"r²SCAN": 0.62, "HSE06": 0.65, "PBEsol": 0.6}, "shift_from_the_mean_line_of_all_its_sites_eV": {"r²SCAN": 0.64, "HSE06": 0.67, "PBEsol": 0.63}, "agreement_between_methods": "The three methods agree on the sign. They span 0.05 eV, or 8% of their mean size.", "parts_in_r²SCAN_eV": {"initial_state": 0.7, "screening": -0.08}, "alignment_and_images_included_in_r²SCAN_eV": 0.3, "reference_sites_in_r²SCAN": [{"share": 0.5, "neighbours": "4 C at 1.88 to 1.89 Å", "Bader_charge_e": 2.74, "shift_from_the_mean_eV": -0.02}, {"is_this_atom's": true, "share": 0.5, "neighbours": "4 C at 1.89 to 1.90 Å", "Bader_charge_e": 2.73, "shift_from_the_mean_eV": 0.02}]}], "structure_in_r²SCAN": {"shape": "One B lies 0.74 Å from a 4-fold site of Si, with 3 C at 1.46 to 1.57 Å. One C lies 0.72 Å from a 4-fold site of Si, with 1 B at 1.46 Å and 2 C at 1.47 to 1.48 Å. Those two atoms are 1.46 Å apart. The site of Si that holds B and C is of kind 1 of 2, which has 4 C at 1.88 to 1.89 Å in the perfect crystal.", "largest_force_eV_per_Å": 0.02, "triplet_above_the_closed_shell_at_this_structure_and_k_point_eV": 1.58, "nearest_and_most_shifted_atoms": {"columns": "atom, x, y and z (Å from the defect's middle), Bader charge (e), and initial-state shift (eV; B 1s, C 1s and Si 2p) from its own site in the perfect crystal, or for one of the defect's own atoms from its reference", "rows": ["B1 -0.521 0.300 -0.410 +1.87 +0.45", "C2 0.521 -0.300 0.410 -0.71 +2.83", "C3 1.570 -0.903 -0.421 -1.75 +1.58", "C4 0.183 -0.106 1.837 -1.78 +1.60", "C5 -0.114 1.793 -0.686 -2.58 +0.62", "C6 -1.614 -0.797 -0.686 -2.58 +0.62", "Si7 -1.595 2.706 -0.015 +2.75 +0.29", "Si8 -3.148 0.031 -0.016 +2.75 +0.30", "Si9 -0.035 1.803 -2.566 +2.74 +0.32", "Si10 -1.580 -0.871 -2.568 +2.74 +0.32", "Si11 1.583 -2.739 0.070 +2.75 +0.47", "Si12 3.174 -0.003 0.069 +2.74 +0.48", "Si13 1.641 0.878 2.568 +2.73 +0.48", "Si14 0.059 -1.862 2.569 +2.73 +0.48", "C15 -0.015 0.010 -3.141 -2.73 +0.42", "C16 -3.118 1.802 -0.632 -2.73 +0.26", "Si17 -1.495 0.860 2.456 +2.64 +0.70", "Si18 1.508 -0.868 -2.456 +2.65 +0.67", "Si19 1.509 2.614 0.003 +2.71 +0.53"]}, "references": {"B_Si(-1)": "One B lies on a 4-fold site of Si, with 4 C at 1.77 to 1.78 Å. The site of Si that holds B is of kind 2 of 2, which has 4 C at 1.89 to 1.90 Å in the perfect crystal."}, "primitive_cell_Å": ["3.0779 0.0000 0.0000", "-1.5390 2.6655 0.0000", "0.0000 0.0000 10.0772"], "supercell_matrix": [[0, 4, 0], [2, -1, -1], [-5, -2, 0]], "nearest_image_Å": 12.3}, "run_times": ["r²SCAN relaxation in VASP, with core levels and a triplet's single point, 2 runs (160 to 161 atoms): 277 to 300 s each on 16 vCPUs (AMD EPYC).", "r²SCAN relaxation of the perfect cell in VASP, with core levels and Bader charges (160 atoms): 369 s on 16 vCPUs (AMD EPYC).", "r²SCAN single point in VASP, and its Bader charges in critic2, 3 runs (160 to 161 atoms): 173 to 231 s each on 16 vCPUs (AMD EPYC).", "r²SCAN single points without a core hole and with each, in VASP, from a semilocal warm-up, 4 runs (160 to 161 atoms): 359 to 752 s each on 16 vCPUs (AMD EPYC, Intel Xeon).", "HSE06 single point without a core hole, in VASP, from a semilocal warm-up, 3 runs (160 to 161 atoms): 400 to 651 s each on 16 vCPUs (AMD EPYC).", "HSE06 single point with a core hole, in VASP, from a semilocal warm-up, 7 runs (160 to 161 atoms): 397 to 755 s each on 16 vCPUs (AMD EPYC).", "PBEsol single points without a core hole and with each, in VASP, from a semilocal warm-up, 4 runs (160 to 161 atoms): 191 to 346 s each on 16 vCPUs (AMD EPYC, Intel Xeon).", "PBEsol single point without a core hole, in VASP, from a semilocal warm-up (160 atoms): 72 s on 16 vCPUs (AMD EPYC)."]}